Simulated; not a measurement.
{"formula": "Cu2F3", "space_group": "Imm2", "property": "Bader charges", "method": {"name": "r²SCAN+U (U = 3 eV on Cu), with Bader's analysis of the density", "program": "our DFT code", "known_error": "In our tests on over 100 crystals, our DFT code's and VASP's mean charges of an element differed by 0.01 e in the median, and by about 0.3 e at most, in perchlorates, where our DFT code's match a calculation with all the electrons."}, "notes": ["A Bader charge is not an oxidation state: in a salt it's usually smaller, and in an alloy it also counts how the atoms share the space.", "Our own script averages the atoms' charges, and gives any maximum of the density on a bond between two like atoms of a non-metal or metalloid to those atoms.", "Electrons between the atoms, as in an electride, count as an atom's unless the density has a maximum there.", "The remaining notes are on the crystal's structure and ground state.", "r²SCAN+U can choose the wrong magnetic order, or give one to a crystal that really has none."], "caution": "The crystal's structure or ground state is in some doubt; see the notes after the results.", "values": {"mean_charges_e": {"Cu": 1.12, "F": -0.75}, "mean_basin_volumes_Å3": {"Cu": 10.6, "F": 13.3}}, "structure": {"cell": {"a": 4.037, "b": 9.547, "c": 3.177}, "sites": [["Cu", "4d", 0, 0.1537, 0], ["F", "2a", 0, 0, 0.4216], ["F", "4d", 0, 0.3102, 0.5742]], "relaxed_in": "r²SCAN+U (U = 3 eV on Cu)", "starting_structure": "a calculated one from the Open Quantum Materials Database"}, "ground_state": {"method": "r²SCAN+U", "program": "our DFT code", "energy_above_hull_meV_per_atom": 147, "magnetic_order": "ferromagnetic", "kind_of_order_is_decided_in_this_method": false}, "notes_on_the_results": {"notes": ["The remaining notes are on the crystal's structure and ground state.", "Another structure of this formula, one built by analogy with a form of Ag₂F₃, in space group C2/c, lies 22 meV per atom below the crystal.", "The lowest calculated mixture of competing phases rests on the fitted energy of Cu, with which that metal's compounds are usually off by 0.1 eV for each of its atoms, and seldom by over 0.3. Alloys and other metal-rich compounds of Cu are left out in r²SCAN+U, and one of them might lower the mixture.", "The magnetic order is undecided, since the lowest states are too close to rank with confidence.", "The crystal comes out as a metal with its U, which suits insulators: a U favours moments, and an order of charges or orbitals that would open a gap can be missed."]}, "run_times": {"this_property": ["Our DFT code, r²SCAN+U single point with Bader charges (5 atoms, 1,536 k-points, spin-polarised): 1.9 min on 4 vCPUs (AMD EPYC)."]}}